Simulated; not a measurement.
{"formula": "Ti3Nb3Sn2", "space_group": "R32", "property": "magnetic ordering temperature, exchange couplings and magnons", "method": {"name": "r²SCAN linear response, with a classical Monte Carlo", "program": "The DFT code and UppASD 6.0.2"}, "notes": ["The spins are turned slightly, with all the electrons free to relax, and the energy is mapped on E = −Σ J e·e over pairs of unit vectors, so a positive J favours parallel spins.", "The model leaves out anisotropy, which can hold a collinear order against a small gain.", "The Curie–Weiss temperature is much rougher than an ordering temperature, and can have the wrong sign where couplings compete.", "A coupling's neighbours are the number of such pairs that an atom of its first site has, on average.", "The values leave out spin–orbit coupling."], "caution": "Some of these results are doubtful; see the notes after them.", "structure": {"cell": {"a": 7.444, "c": 9.146}, "sites": [["Ti", "9d", 0.7417, 0, 0], ["Nb", "9e", 0.2428, 0, 0.5], ["Sn", "6c", 0, 0, 0.2443]], "relaxed_in": "r²SCAN", "starting_structure": "a calculated one from the Materials Project"}, "values": {"curie_temperature_K": null, "mean_field_temperature_K": null, "curie_weiss_temperature_K": 72, "model_keeps_the_order": false, "magnon_bandwidth_meV": null, "mean_spins_with_what_they_induce_μB": {"Ti": 0.6}, "chief_couplings": [{"pair": "Ti–Ti", "distance_Å": 3.2, "neighbours": 2, "J_meV": 3.82}, {"pair": "Ti–Ti", "distance_Å": 3.33, "neighbours": 2, "J_meV": 3.88}, {"pair": "Ti–Ti", "distance_Å": 4.85, "neighbours": 4, "J_meV": 1.44}, {"pair": "Ti–Ti", "distance_Å": 4.95, "neighbours": 4, "J_meV": 1.55}, {"pair": "Ti–Ti", "distance_Å": 5.27, "neighbours": 2, "J_meV": -2.34}, {"pair": "Ti–Ti", "distance_Å": 5.27, "neighbours": 4, "J_meV": -0.3}, {"pair": "Ti–Ti", "distance_Å": 6.08, "neighbours": 2, "J_meV": 0.76}, {"pair": "Ti–Ti", "distance_Å": 10.54, "neighbours": 2, "J_meV": -1.42}, {"pair": "Ti–Ti", "distance_Å": 10.54, "neighbours": 4, "J_meV": 0.17}]}, "ground_state": {"method": "r²SCAN", "program": "dft", "energy_above_hull_meV_per_atom": 44, "magnetic_order": "ferromagnetic"}, "notes_on_the_results": {"notes": ["In this calculation it is a metal. The moment on Nb (0.12 μB) counts as induced, and not as a spin. Induced moments are by Hirshfeld's partitioning.", "All of one atom's couplings add up to: Ti +18.7 meV. The model fades them out between 12 and 24 Å, and each sum is of the faded ones, though the chief couplings are given whole.", "Cooled in UppASD, the model ends in a spiral with a period of about 40 Å, 0.12 meV per spin below this order. That gain is 1.3% of the cooled state's energy. In that state the Ti–Ti pairs at 3.20 Å that are parallel in this order have a mean cosine of +0.89, and the Ti–Ti pairs at 10.54 Å that are parallel in this order have a mean cosine of +0.57.", "In a classical Monte Carlo (UppASD) the cooled state orders at 38 K, against 73 K in mean field. Since that state isn't the collinear order that was calculated, neither of its temperatures is given as a value. Couplings from small turns may not hold so far from the calculated order, so they suggest only that turning some spins would lower it. Moments this small change their size as they turn, which the model leaves out, so the temperatures may be wrong by a factor of two or more.", "The response is on a k-mesh of 686 points, with a smearing of 0.1 eV.", "A metal's distant couplings converge slowly. In our test on 142 metals of up to 16 atoms, by the force theorem, a k-mesh 1.5 times as fine, with the couplings faded out by 36 Å, changed the mean-field temperature by a median 1%. It changed those stiffnesses and magnon speeds that we would give as values by a median 3%, and one in ten by over 14%, and it reversed the order's stability against small turns in 9 of the metals.", "The remaining notes are on the crystal's structure and ground state.", "DFT often gives a metal weak moments that the real one lacks, so this one's may not be real."]}, "run_times": {"this_property": ["r²SCAN single point (8 atoms, 108 k-points, spin-polarised, light settings): 12 s on 4 vCPUs (AMD EPYC).", "r²SCAN single point with exchange couplings (8 atoms, 686 k-points, spin-polarised): 19 min on 16 vCPUs (Intel Xeon).", "UppASD, classical Heisenberg Monte Carlo temperature scan with the model's ground state (3 spins and 1,770 couplings per cell, supercells of some thousands of spins): 22 min on 2 vCPUs (AMD EPYC).", "Together these used 5.9 vCPU-hours."]}}